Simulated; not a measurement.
{"formula": "SrYAuSi3", "space_group": "Fmmm", "property": "Bader charges", "method": {"name": "r²SCAN, with Bader's analysis of the density", "program": "our DFT code", "known_error": "In our tests on over 100 crystals, our DFT code's and VASP's mean charges of an element differed by 0.01 e in the median, and by about 0.3 e at most, in perchlorates, where our DFT code's match a calculation with all the electrons."}, "notes": ["Sites are numbered by element in the order of the structure's list, and are given only where an element's atoms differ by 0.05 e or more.", "A Bader charge is not an oxidation state: in a salt it's usually smaller, and in an alloy it also counts how the atoms share the space.", "Our own script averages the atoms' charges, and gives any maximum of the density on a bond between two like atoms of a non-metal or metalloid to those atoms.", "Electrons between the atoms, as in an electride, count as an atom's unless the density has a maximum there.", "The values leave out spin–orbit coupling."], "structure": {"cell": {"a": 8.25, "b": 8.677, "c": 14.389}, "sites": [["Sr", "8f", 0.25, 0.25, 0.25], ["Y", "8h", 0, 0.2409, 0], ["Au", "8i", 0, 0, 0.3355], ["Si", "8i", 0, 0, 0.1609], ["Si", "16n", 0.2468, 0, 0.08]], "relaxed_in": "r²SCAN", "starting_structure": "a calculated one from the Open Quantum Materials Database"}, "values": {"mean_charges_e": {"Sr": 1.37, "Y": 1.69, "Au": -1.47, "Si": -0.53}, "charges_of_unlike_sites_e": {"Si1": -0.58, "Si2": -0.51}, "mean_basin_volumes_Å3": {"Sr": 17.7, "Y": 16.9, "Au": 28.6, "Si": 21.8}}, "ground_state": {"method": "r²SCAN", "program": "our DFT code", "energy_above_hull_meV_per_atom": 34, "magnetic_order": "none"}, "run_times": {"this_property": ["Our DFT code, r²SCAN single point with Bader charges (12 atoms, 360 k-points): 11 s on 16 vCPUs (AMD EPYC)."]}}